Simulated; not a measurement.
{"formula": "Na3AcNp2Te6", "space_group": "C2/m", "property": "magnetic ground state among collinear orders", "method": {"name": "r²SCAN+rVV10", "program": "dft", "known_error": "On compounds of Ce, Yb and the actinides in our tests, it told rightly whether a magnet has a net moment or is an antiferromagnet in 29 of 41, and gave moments to 30 of 43 that have no magnetic order."}, "notes": ["The moments are spins alone, and a site's is that within a sphere whose radius is about 0.4 of its atom's shortest bond.", "A label such as Te1 counts that element's sites, in the structure's order.", "The values with spin–orbit coupling rest on a further run, with no atom moved and the spins started along c. All the others leave it out. A small change in an actinide's spin doesn't show that the coupling matters little.", "A partly filled 5f shell has several states in r²SCAN, and a calculation can end in one that is up to 0.1 eV per atom above the lowest, with another gap and another ranking of the magnetic orders.", "The moments on neptunium are the spins alone, without the orbital moment, which opposes the spin and is usually as large or larger. The real moments on neptunium, and their order, may be quite different, or they may vanish.", "With moments on an open 5f shell, the gap in r²SCAN+rVV10 was typically one to two thirds of HSE06's in our tests, both without spin–orbit coupling, which may narrow them.", "With spin–orbit coupling a gap in r²SCAN+rVV10 is usually too narrow, so it needn't be nearer the real one than the gap without."], "caution": "Some of these results are doubtful; see the notes after them.", "values": {"magnetic_order": "ferromagnetic", "kind_of_order_is_decided_in_this_method": false, "net_moment_μB_per_formula_unit": 8.0, "magnetisation_T": 0.23, "site_moments_μB": {"Np": 3.86, "Te1": -0.03, "Te2": -0.03}, "with_spin_orbit": {"sizes_of_spin_moments_μB": {"Np": 3.72}, "net_spin_moment_μB_per_formula_unit": 7.77}, "without_it_on_the_same_k_points": {"sizes_of_spin_moments_μB": {"Np": 3.86}, "net_spin_moment_μB_per_formula_unit": 8.0}, "list_of_orders": [{"order": "spins opposed in none of the Np–Np pairs at 4.59 Å, all at 4.62 Å and none at 7.87 Å", "energy_meV_per_magnetic_atom": -15.5}, {"order": "spins opposed in half of the Np–Np pairs at 4.59 Å, all at 4.62 Å and half at 7.87 Å", "energy_meV_per_magnetic_atom": -13.4}, {"order": "spins opposed in all of the Np–Np pairs at 4.59 Å, none at 4.62 Å and all at 7.87 Å", "energy_meV_per_magnetic_atom": -13.3}, {"order": "spins opposed in all of the Np–Np pairs at 4.59 Å, all at 4.62 Å and all at 7.87 Å", "energy_meV_per_magnetic_atom": -11.1}, {"order": "parallel spins", "energy_meV_per_magnetic_atom": 0}]}, "structure": {"cell": {"a": 7.953, "b": 13.807, "c": 7.882, "beta": 109.81}, "sites": [["Na", "2a", 0, 0, 0], ["Na", "4g", 0, 0.3364, 0], ["Ac", "2d", 0, 0.5, 0.5], ["Np", "4h", 0, 0.1672, 0.5], ["Te", "4i", 0.236, 0, 0.7456], ["Te", "8j", 0.2452, 0.1726, 0.2548]], "relaxed_in": "r²SCAN+rVV10", "starting_structure": "a calculated one from the Alexandria database"}, "ground_state": {"method": "r²SCAN+rVV10", "program": "dft", "energy_above_hull_meV_per_atom": 3}, "notes_on_the_results": {"notes": ["By their coarse meshes of k-points, the list's energies can be several meV off.", "The magnetic order is undecided, since the states that were compared may fill their orbitals differently. The values are for the one that ends lowest.", "This is the lowest state found from ten collinear starts. The list's distances and energies, per Np, are from rougher runs with fewer k-points, on the structure relaxed from parallel spins. With the full k-points, and relaxed only where that promised a gain, the best other state lies 1.1 meV per Np higher. The list leaves out further states, from −0.5 up.", "The rougher runs and the final ones disagree by far more than their k-points explain, so they probably reached different fillings of the orbitals. So the differences from parallel spins in the list aren't couplings of the spins, and the order is in doubt."]}}